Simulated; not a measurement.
{"formula": "Rb2HgNpBr6", "space_group": "R3", "property": "Mössbauer parameters", "of": {"nucleus": "237Np"}, "method": {"name": "r²SCAN", "program": "dft", "known_error": "In our tests its isomer shifts missed 6 measured ones by 6 mm/s on average, of a range of 92."}, "notes": ["The parameters are for atoms at rest. They are calculated with harder PAW data than usual. Velocities are for the γ ray of 59.54 keV. They are calculated without the U, on the structure and in the magnetic order that r²SCAN+U gave. The coupling is eQVzz, for the ground level's tabulated quadrupole moment Q of +3886 mb (Stone, IAEA, INDC(NDS)-0833, 2021).", "The isomer shift is against NpAl₂, from the density at the nucleus by a straight line that is fitted to the measured shifts of 6 sites. So few sites, of which only one is in a metal, make the known error itself unsure. The one of Np(VI) was missed by 16 mm/s when it was left out of the fit. We haven't compared this nucleus's calculated couplings with measured ones.", "Spin–orbit coupling is left out, which can move the gradients at and beside Hg and Np. In our tests it moved some heavy elements' by next to nothing, and Bi's in Bi₂Se₃ by over half.", "The gradients are those of the magnetic state, whose order, uneven filling of the orbitals or slight distortion can give a site a gradient or an asymmetry that the structure's symmetry forbids.", "The remaining notes are on the crystal's structure and ground state.", "The ground state's moments on neptunium are the spins alone, without the orbital moments that spin–orbit coupling brings. The real moments on neptunium, and their order, may be quite different, or they may vanish.", "r²SCAN+U can choose the wrong magnetic order, or give one to a crystal that really has none."], "caution": "The crystal's structure or ground state is in some doubt; see the notes after the results.", "values": {"sites": {"Np": {"isomer_shift_mm_per_s": -1, "quadrupole_coupling_mm_per_s": null}}}, "structure": {"cell": {"a": 8.439, "c": 22.068}, "sites": [["Rb", "3a", 0, 0, 0], ["Rb", "3a", 0, 0, 0.4742], ["Hg", "3a", 0, 0, 0.1785], ["Np", "3a", 0, 0, 0.6741], ["Br", "9b", -0.0005, 0.7346, 0.5995], ["Br", "9b", 0.0122, 0.2768, 0.7458]], "relaxed_in": "r²SCAN+U (U = 1 eV on Np)", "starting_structure": "a calculated one from the Alexandria database"}, "ground_state": {"method": "r²SCAN+U", "program": "dft", "energy_above_hull_meV_per_atom": 120, "magnetic_order": "ferromagnetic", "kind_of_order_is_decided_in_this_method": false}, "notes_on_the_results": {"notes": ["At Np the calculation gives a quadrupole coupling eQVzz of −1.05 mm/s, from Vzz = −0.54 along c and η = 0, with Vzz in 10²¹ V/m².", "No quadrupole coupling is given as a value, since the f shell may be partly filled, and this calculation can't be relied on for which of its orbitals are filled.", "No hyperfine field is given, since at Np it usually comes mostly from the 5f electrons' orbital moment, which needs spin–orbit coupling.", "The remaining notes are on the crystal's structure and ground state.", "The magnetic order is undecided, since the lowest states are too close to rank with confidence. The spins lie 8.4 Å or more apart and hardly couple, so they would be paramagnetic at all but the lowest temperatures.", "The electrons with a U may settle in several states, and this is the lowest that a search found in this cell."]}, "run_times": {"this_property": ["r²SCAN single point (10 atoms, 25 k-points, spin-polarised): 63 s on 4 vCPUs (Intel Xeon).", "r²SCAN single point (10 atoms, 98 k-points, spin-polarised): 48 s on 16 vCPUs (Intel Xeon).", "r²SCAN single point with electric field gradients (10 atoms, 98 k-points, spin-polarised, 800 eV cutoff): 2.2 min on 16 vCPUs (Intel Xeon).", "Together these used 52 vCPU-minutes."]}}